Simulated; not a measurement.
{"formula": "La4NiIn", "space_group": "P2_1/m", "property": "relaxed structure and formation energy", "method": {"name": "r²SCAN", "program": "dft", "known_error": "On alloys and other crystals with few anions or none in our tests, it missed measured formation enthalpies by 0.05 eV per atom and volumes by 1.5% on average. Its competing phases and elements may have used any of our builds. Put on one zero, their energies agreed within 0.13 meV per atom in nine of ten, but about one magnetic run in fifty ended in another state."}, "notes": ["A learned potential took the relaxation's first steps, and DFT finished it. No distortion of lower symmetry was looked for, except any that an order of spins or orbitals brings, so the crystal may be unstable against one.", "The hull is built from a list of measured and predicted phases of these elements, in the same method. Most of those were relaxed by a learned potential and then loosely by DFT, which in a few left the potential's cell as it was.", "In our tests the cohesive energies of 22 transition metals missed by 0.4 eV per atom on average, and a compound carries its elements' errors in proportion.", "The states at the Fermi level are averaged over about 0.1 eV.", "A label such as La1 counts that element's sites, in the structure's order.", "The formation energy is relative to double hcp La, ferromagnetic fcc Ni and tetragonal In.", "Our list of phases has no other structure of this formula, so none was compared."], "caution": "Some of these results are doubtful; see the notes after them.", "values": {"formation_energy_eV_per_atom": -0.332, "energy_above_hull_meV_per_atom": 41, "cohesive_energy_eV_per_atom": 4.13, "band_gap_eV": 0.0, "states_at_fermi_level_per_eV_per_atom": 0.87, "unenhanced_sommerfeld_coefficient_mJ_per_K2_per_mol_of_atoms": 2.05, "density_g_per_cm3": 6.6, "volume_Å3_per_atom": 30.56, "magnetic_order": "ferromagnetic", "kind_of_order_is_decided_in_this_method": false, "net_moment_μB_per_formula_unit": 0.76, "dimensions_of_bonding": 3, "is_polar": false, "nearest_neighbours_Å": {"La–Ni": 2.67, "La–In": 3.27}, "neighbours": {"La1": "2 Ni at 2.67 and 3.46 Å, 1 In at 3.27 Å and 9 La at 3.57 to 3.96 Å [2 more Ni at 3.89 Å]", "La2": "1 Ni at 3.27 Å, 4 In (1 at 3.38, 1 at 3.39 and 2 at 3.61 Å) and 7 La at 3.65 to 3.88 Å", "La3": "2 Ni at 2.72 and 3.01 Å (93° apart), 9 La at 3.52 to 3.96 Å and 3 In (1 at 3.56, 1 at 3.70 and 1 at 3.96 Å)", "Ni": "7 La at 2.67 to 3.46 Å", "In": "11 La at 3.27 to 3.96 Å"}, "lowest_mixture_of_other_formulas": [{"formula": "La8NiIn3", "space_group": "P6_3mc", "share_of_atoms": 0.571, "formation_energy_eV_per_atom": -0.447, "structure_is_by_analogy": true}, {"formula": "La12Ni5In", "space_group": "Immm", "share_of_atoms": 0.429, "formation_energy_eV_per_atom": -0.275, "structure_is_from": "Alexandria"}], "energy_above_that_mixture_meV_per_atom": 41}, "structure": {"cell": {"a": 5.934, "b": 7.209, "c": 8.788, "beta": 102.66}, "sites": [["La", "2e", 0.1049, 0.25, 0.0379], ["La", "2e", 0.7884, 0.25, 0.6107], ["La", "4f", 0.3657, 0.5061, 0.7739], ["Ni", "2e", 0.6444, 0.25, 0.9492], ["In", "2e", 0.2254, 0.25, 0.4196]], "relaxed_in": "r²SCAN", "before_relaxation": {"source": "a calculated one from the Alexandria database", "space_group": "P2_1/m", "cell": {"a": 5.944, "b": 7.203, "c": 8.74, "beta": 102.6}, "sites": [["La", "2e", 0.1099, 0.25, 0.0373], ["La", "2e", 0.7875, 0.25, 0.6143], ["La", "4f", 0.3565, 0.5079, 0.7705], ["Ni", "2e", 0.641, 0.25, 0.9505], ["In", "2e", 0.2236, 0.25, 0.4196]]}}, "notes_on_the_results": {"notes": ["The relaxed crystal is itself among the listed phases, one from Alexandria.", "The magnetic order is undecided, since a rougher run with opposed spins, which are slight within the atomic spheres, ended near or below parallel spins and wasn't followed up. DFT often gives a metal weak moments that the real one lacks, so this one's may not be real."]}, "run_times": {"relaxation_and_ground_state": ["The learned potential PET-OMat, first guess at the structure, which DFT may not use (12 atoms): 12 s on 4 vCPUs (Intel Xeon).", "r²SCAN single point, 12 runs (12 atoms): from 17 s (90 k-points, light settings) to 3.6 min (270 k-points, spin-polarised) on 4 vCPUs, summing to 18 min.", "r²SCAN relaxation, 2 runs (12 atoms): 92 s (270 k-points, 5 steps) and 4.3 min (120 k-points, spin-polarised, 6 steps) on 4 vCPUs.", "r²SCAN single point with band energies (12 atoms, 270 k-points, bands at 208 k-points, spin-polarised): 80 s on 16 vCPUs (AMD EPYC).", "Together these used 1.9 vCPU-hours."]}}